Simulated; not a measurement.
{"formula": "UH4C8O6", "space_group": "P-1", "property": "lattice thermal conductivity", "of": {"temperature_K": 600}, "method": {"name": "the phonons' Boltzmann equation with three-phonon, four-phonon and isotope scattering, and wave-like tunnelling between branches, on forces from r²SCAN+rVV10", "program": "The DFT code, phono3py 4.13 and FourPhonon 1.3, with our own scripts for the force constants", "known_error": "In our tests near 300 K, some in PBEsol, crystals that were too anharmonic for this method or had imaginary modes came out at 0.3 to 4 times the measured value."}, "notes": ["An element's sites are numbered in the order in which the structure lists them.", "Wavevectors q are in the reciprocal axes of the conventional cell.", "The vibrations are calculated without spin–orbit coupling, which can shift them with such heavy atoms.", "The remaining notes are on the crystal's structure and ground state.", "The gap in r²SCAN+rVV10 is typically 20 to 30% too narrow, by our tests.", "With spin–orbit coupling a gap in r²SCAN+rVV10 is usually too narrow, so it needn't be nearer the real one than the gap without."], "caution": "Some of these results are doubtful; see the notes after them.", "structure": {"cell": {"a": 5.04, "b": 5.535, "c": 8.326, "alpha": 90.61, "beta": 86.69, "gamma": 69.89}, "sites": [["U", "1a", 0, 0, 0], ["H", "2i", 0.2189, 0.2105, 0.4947], ["H", "2i", 0.285, 0.4395, 0.2493], ["C", "2i", 0.3413, 0.3374, 0.4958], ["C", "2i", 0.3772, 0.4661, 0.3594], ["C", "2i", 0.4235, 0.237, 0.7838], ["C", "2i", 0.4642, 0.371, 0.6366], ["O", "2i", 0.0092, 0.7335, 0.8762], ["O", "2i", 0.238, 0.1309, 0.789], ["O", "2i", 0.4226, 0.7674, 0.1]], "relaxed_in": "r²SCAN+rVV10", "starting_structure": "a measured one from the Crystallography Open Database"}, "values": {"conductivity_W_per_m_K": null}, "ground_state": {"method": "r²SCAN+rVV10", "program": "dft", "energy_above_hull_meV_per_atom": 165, "magnetic_order": "none"}, "notes_on_the_results": {"notes": ["The conductivity isn't settled, since the calculation gives its phonons a mean width of 16.8% of their frequencies, counting none as over 100%, which is too wide for the method, whose limit is 8%. That width may be the method's error, since the crystal has stiff bonds, with phonons up to 3204 cm⁻¹, and where such bonds swing, as in a molecular ion, this method can overstate four-phonon scattering. Without four-phonon scattering, whose calculated rates are unsure once they are so high, the mean width would be 3.5%. The fitted force constants give no imaginary phonon.", "Much of the heat would pass by tunnelling between modes, which this method overestimates in a crystal of weakly bound layers, chains or molecules. The solution itself came to 1.78 W/(m K), as a mean over directions. That and the figures below may be far off, and count as no values. In our tests, crystals that were too anharmonic mostly came out at 0.4 to 0.9 times their measured conductivities, but CuI at 4 times. The force constants were fitted to the forces in 142 randomly displaced supercells, with Born charges found by perturbation theory with r²SCAN.", "By direction, the solution came to 1.72 W/(m K) along a, 1.94 along b and 2.35 along c, and its principal values are 0.40, 1.89 and 3.03. The lowest lies 36° from the normal to a and c. The lowest isn't settled, since much of it is tunnelling between modes, which this method overestimates across weakly bound layers or chains.", "The heat capacity is 2.55 MJ/(m³ K). In displacements as large as classical thermal motion's, the cubic forces are 19% of the harmonic ones. The strongest bonds set that figure, which says little of a loosely held atom. Over all the modes, most of which carry little heat, the phonons' widths are on average 16.8% of their frequencies, and would be 3.5% without four-phonon scattering. Four-phonon collisions make 40% of the scattering of those that carry the heat.", "Half of the heat is carried by phonons below 33 cm⁻¹, and nine tenths below 85, in a spectrum that reaches 3204 and whose widest gap runs from 1634 to 3184. Half is carried by free paths of over 11 nm, in modes that hold 0.27% of the heat capacity. Half is carried by phonons that are faster than 4.8 km/s, and half by those that live longer than 3.0 ps. These medians follow whichever modes still carry the heat, so more scattering can raise them.", "By frequency, in steps of 50 cm⁻¹ from zero, the shares of the heat are 73, 18, 2, 1, 1 and 1%, with 4% above 300. By branch, counted from the lowest at each wavevector, the first 6 carry 20, 20, 48, 3, 1 and 1%, and the other 51 together 8%.", "These are the 8 modes with the largest shares of the heat on this mesh of 405 wavevectors, each with its number of equivalent wavevectors, its frequency, speed and lifetime, and their joint share: branch 3 at q = (0, 1/9, 0), ×2, 27 cm⁻¹, 7.4 km/s, 9.7 ps, 11.1%; branch 3 at q = (0, 0, 1/5), ×2, 46 cm⁻¹, 7.0 km/s, 4.1 ps, 5.2%; branch 2 at q = (0, 1/9, 1/5), ×2, 23 cm⁻¹, 5.5 km/s, 8.0 ps, 4.9%; branch 3 at q = (1/9, 0, 1/5), ×2, 31 cm⁻¹, 6.7 km/s, 4.9 ps, 4.7%; branch 3 at q = (1/9, 0, 0), ×2, 24 cm⁻¹, 5.1 km/s, 7.7 ps, 4.6%; branch 3 at q = (1/9, 1/9, 0), ×2, 45 cm⁻¹, 6.6 km/s, 3.0 ps, 3.0%; branch 1 at q = (1/9, 1/9, 1/5), ×2, 7 cm⁻¹, 5.5 km/s, 3.3 ps, 2.1%; branch 3 at q = (−1/9, 1/9, 1/5), ×2, 40 cm⁻¹, 6.2 km/s, 2.8 ps, 1.8%. The modes nearest Γ also stand for the longer waves that the mesh misses, so their shares, and those of the lowest frequencies, depend on the mesh. The four-phonon rates are sampled at random, so the lifetime and share of a mode that is scattered mostly that way can be far off.", "It would be 46% higher without four-phonon scattering, the same with one isotope of each element, and the same by relaxation times, which treat every collision as resisting the flow. Tunnelling between modes gives 59% of it, or 1.0 W/(m K), which is left out of the shares of the heat above. Our own correction for the longest sound waves, which phono3py's mesh samples poorly, gives 8% of the conductivity. In grains of 100 nm, whose walls scatter every phonon, it is 1.65 W/(m K), or 93% as much. That includes 1.0 W/(m K) of tunnelling, which was calculated again with the walls' scattering added to the modes' widths. Of the heat in those grains, tunnelling aside, half is carried below 39 cm⁻¹ and nine tenths below 119, and the lowest three branches carry 85%. Tunnelling isn't calculated again for the mean values without four-phonon scattering and with one isotope of each element, but is held at 1.0 W/(m K).", "By the fitted force constants, the lowest optical mode at Γ is 76 cm⁻¹, with 77% of its kinetic energy on O (30% on O3 and 28% on O1) and 21% on C (12% on C3); and the lowest mode of the waves that double the cell, at q = (0, 0, 1/2), is 17 cm⁻¹, with 66% of its kinetic energy on U and 26% on O. Under 40 cm⁻¹ the fit can be off by tens of cm⁻¹, and can hide a weak instability. A mode can be low because its atoms are heavy, so these shares needn't show which atom is held most loosely.", "At 600 K its phonons are strongly damped. Heat then also shifts their frequencies, which is left out, and can change the value by a third or more. The widths and the four-phonon share may be too high, and the conductivity too low, since the crystal has stiff bonds, with phonons up to 3204 cm⁻¹, and where such bonds swing, as in a molecular ion, this method can overstate four-phonon scattering. Hydrogen's zero-point motion is large, and its effect on the force constants is left out. In our test, r²SCAN gave LiH 1.5 times its measured conductivity, and NaH 3 times a pressed pellet's.", "In its harmonic spectrum, by frozen waves, a mode at Γ or on the zone's boundary is too soft, beside the calculation's noise, to be sure of its frequency or that it's real."]}, "run_times": {"this_property": ["Drawing of randomly displaced supercells: 4 s on 4 vCPUs (AMD EPYC).", "r²SCAN+rVV10 single point, 142 runs: from 7 s (76 atoms, 4 k-points) to 17 s (95 atoms, 2×2×2 k-mesh) on 16 vCPUs (AMD EPYC), summing to 26 min.", "r²SCAN+rVV10 single point, 4 runs (57 atoms, 4 k-points): 17 to 18 s each on 4 vCPUs (AMD EPYC), summing to 69 s.", "r²SCAN DFPT permittivity and Born charges with their ground state (19 atoms, 80 k-points, 320-point k-mesh for the field's response in a reduced basis, 600-point k-mesh for the sum of the electric susceptibility): 3.7 min on 16 vCPUs (AMD EPYC).", "phono3py and FourPhonon, phonon Boltzmann transport with three-phonon scattering and randomly sampled four-phonon processes, after a fit of force constants to given forces (19 atoms, 405 three-phonon q-points): 20 min on 16 vCPUs (AMD EPYC).", "Together these used 13 vCPU-hours."]}}